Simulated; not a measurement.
{"formula": "InAlN2", "space_group": "Pna2_1", "property": "point defect", "of": {"defect": "In on Al's site"}, "method": {"name": "HSE06 supercell at one k-point, with the atoms held where r²SCAN left them after a search in PBEsol, and corrected for its size", "program": "VASP 6.6.1, with our DFT code for the band gap and the permittivities, and pydefect 0.10.1 for the correction", "known_error": "This sort of defect wasn't checked systematically, but donors' levels deeper than 0.1 eV were 0.3 eV from measured ones on average, and anion vacancies' 0.5 eV."}, "notes": ["Charges from +2 to −2 were calculated, in a supercell of 64 atoms whose images lie 10.3 Å apart. There, at one mean-value k-point, away from Γ, VASP relaxed 15 defect structures with PBEsol, and then, with r²SCAN, the best at each charge that the defect held. A relaxation stops, often at its first step in the second functional, once it is predicted to gain under 4 meV more in the first or 8 meV in the second, and that gain is counted. One that runs out of steps may have up to 50 meV left. The size correction (after Kumagai and Oba) uses a static permittivity of 9.7 to 11.2 by axis.", "VASP then ran HSE06 on one of the defect's structures and on the perfect cell, with the atoms held. Those are the states that were stable in r²SCAN or might become so, and the hybrid hasn't tested any other charge. The valence-band top is the perfect cell's highest level, moved by r²SCAN's step from its k-point to the true top, and the gap of 2.8 eV is HSE06's by our DFT code.", "An electron that might trap itself beside it wasn't sought. Only the nearest neighbours are listed, so longer bonds may be left out.", "The remaining notes are on the crystal's structure and ground state.", "The gap in r²SCAN is typically 20 to 30% too narrow, by our tests."], "caution": "Some of these results are doubtful; see the notes after them.", "structure": {"cell": {"a": 5.714, "b": 6.646, "c": 5.359}, "sites": [["In", "4a", 0.0908, 0.1235, 0], ["Al", "4a", 0.0761, 0.6256, 0.0028], ["N", "4a", 0.0596, 0.6032, 0.3545], ["N", "4a", 0.1042, 0.147, 0.4061]], "relaxed_in": "r²SCAN", "starting_structure": "a calculated one from the Materials Project"}, "values": {"host_band_gap_eV": 2.78, "stable_charges": [0], "transition_levels": []}, "ground_state": {"method": "r²SCAN", "program": "our DFT code", "energy_above_hull_meV_per_atom": 14, "magnetic_order": "none"}, "notes_on_the_results": {"notes": ["The defect is neutral at every Fermi level, with no level found in the gap. No positive state was found to be stable in the gap. No negative state was found to be stable in the gap.", "Counting from the valence-band top, the study from r²SCAN's energies, in the same gap, has no level in the gap.", "At a charge of 0, it has 4 N at 2.10 Å, where Al had 4 N at 1.90 Å.", "HSE06 often makes so wide a gap too narrow, by a few tenths of an eV or, in the widest, by over 2 eV, so levels may lie further from one edge or both than is given, and one just inside the true gap may be missed."]}, "run_times": {"this_property": ["Our DFT code, r²SCAN single point (16 atoms, 48 k-points): 12 s on 4 vCPUs (Intel Xeon 6975P-C).", "Our DFT code, HSE06 single point with band energies (16 atoms, 54 k-points, bands at 2 k-points): 54 s on 16 vCPUs (AMD EPYC).", "Our DFT code, r²SCAN single point with band energies (16 atoms, 108 k-points, bands at 4 k-points): 10 s on 4 vCPUs (AMD EPYC 9R45).", "Our DFT code, r²SCAN DFPT Γ-point phonons, permittivity and Born charges with their ground state (16 atoms, 72 k-points, further k-points of its own for the field's response): 5 s on one H100 GPU.", "pydefect, finite-size charge corrections, 16 runs: 2 to 3 s each on 4 vCPUs, summing to 35 s.", "Its runs, timed or not, include those on the perfect crystal, and the semilocal search for the defect's structures."]}}